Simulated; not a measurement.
{"formula": "Co3Ge", "space_group": "Pm-3m", "property": "optical response and colour of a metal", "method": {"name": "r²SCAN", "program": "dft", "known_error": "In our tests on 21 metals, its reflectance near 633 nm missed the measured one by 4 percentage points in the median, but by 19 to 28 in copper, TiN and AuAl₂, and in an earlier test by 38 in VN."}, "notes": ["The spectrum is that of independent particles, without local fields or spin–orbit coupling. The free electrons' damping isn't calculated, but taken as 0.1 eV. The transitions between bands are smeared by 0.1 eV, and their lifetimes, which would smooth peaks and dips, are left out.", "A reflectance is a flat surface's at normal incidence, and the colour is that of its mirror reflection in daylight. They and ε are means over polarisations. The film is free-standing and has that mean ε, and the sunlight is AM1.5G. The sphere is far smaller than the wavelength, and a value for a range is a mean over photon energy. The dip is the lowest clear local minimum from 390 to 750 nm, and its place is only rough.", "These are the figures of the magnetic order that is given, and can change much with that order. The plasma energy and colour can be far off if the moments are false.", "The lowest plasmon is taken as the first energy at which ε₁ rises through zero with an ε₂ under 2, or under 5 if that zero is sharp. The strongest peak of energy loss can lie far higher. Over 8 eV ε₁ often grazes zero, so the plasmon can be many eV wide, and another zero could have counted. Its energy hasn't been tested against measurement.", "The remaining notes are on the crystal's structure and ground state.", "r²SCAN puts the magnetic metals Cr, Fe and Co too low in energy beside many of their compounds, so one that has been made can seem unstable, most of all where that element is among its competing phases.", "r²SCAN can give a metal moments that are too large, or that the real one lacks, and can choose the wrong order."], "values": {"unscreened_plasma_energy_of_free_electrons_eV": 6.0, "lowest_plasmon_eV": 18.59, "interband_onset_eV": null, "reflectance_percent": {"450 nm": 57, "550 nm": 52, "633 nm": 58, "650 nm": 59}, "permittivity_at_633_nm": {"ε1": -4.9, "ε2": 18}, "dip_in_reflectance": {"wavelength_nm": 550, "reflectance_percent": 51}, "interband_ε2": {"0.5 eV": 34, "0.75 eV": 32, "1 eV": 32, "1.25 eV": 19, "1.5 eV": 21, "2 eV": 17, "3 eV": 9.7, "5 eV": 11}, "plasmonic_quality_−ε1/ε2_at_633_nm": 0.27, "colour_CIELAB": {"L*": 79, "a*": 2, "b*": -2, "C*": 3}, "sunlight_absorbed_by_an_opaque_piece_percent": 37, "daylight_through_a_10_nm_film_percent": 25, "absorption_of_a_small_sphere_in_water_um2_per_um3": {"400 to 700 nm": 18, "700 to 1350 nm": 5.6}, "mean_interband_ε2_from_800_to_2500_nm": 27}, "structure": {"cell": {"a": 3.594}, "sites": [["Co", "3c", 0, 0.5, 0.5], ["Ge", "1a", 0, 0, 0]], "relaxed_in": "r²SCAN", "starting_structure": "a calculated one from the Open Quantum Materials Database"}, "ground_state": {"method": "r²SCAN", "program": "dft", "energy_above_hull_meV_per_atom": 111, "magnetic_order": "ferromagnetic"}, "notes_on_the_results": {"notes": ["The mean ε₁ first rises through zero at 3.57 eV, but with an ε₂ of 7.1 that is too damped to count as a plasmon. The lowest zero that is sharp, or has little loss, is the plasmon at 18.59 eV.", "Up to 8 eV, the mean ε₂ of the transitions between bands has a local peak of 11 at 5.0 eV. It is already over 1 at 0.3 eV, the lowest energy that is looked at, so no onset is given. A clear window, in which it stays under 1 just above the plasmon, is looked for only where the plasmon lies under 5 eV.", "Between 0.5 and 5 eV, a small sphere of it in water absorbs with its most prominent peak at 3.52 eV, where its cross-section for each volume is 44 μm² per μm³ and ε is −0.42 + 7.3i. The sphere's plasmon needs ε₁ near −3.5 and a small ε₂.", "The remaining notes are on the crystal's structure and ground state.", "Another structure of this formula, one built by analogy with a form of Fe₃Ge, in space group Fm-3m, lies 77 meV per atom below the crystal."]}, "run_times": {"this_property": ["r²SCAN single point with independent-particle optics (4 atoms, 5,488 k-points, 68 bands, k·p interpolation between the k-points, spin-polarised): 1.8 min on 4 vCPUs (Intel Xeon)."]}}